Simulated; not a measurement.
{"formula": "Na2TcBr6", "space_group": "P2_1/c", "property": "magnetic ground state among collinear orders", "method": {"name": "r²SCAN+rVV10", "program": "dft", "known_error": "On insulators without a U in our tests, it told rightly whether a magnet has a net moment or is an antiferromagnet in 124 of 135, missed measured ordered moments by 0.4 μB on average, and gave an order to 9 of 22 that really have none. Its competing phases and elements may have used any of our builds. Put on one zero, their energies agreed within 0.13 meV per atom in nine of ten, but about one magnetic run in fifty ended in another state."}, "notes": ["The moments are spins alone, and a site's is that within a sphere whose radius is about 0.4 of its atom's shortest bond. That holds only a third to three quarters of a 4d or 5d ion's spin.", "A label such as Br2 counts that element's sites, in the structure's order.", "Without a U, the gap in r²SCAN+rVV10 of a compound with moments on an open d shell can be several times too narrow."], "caution": "Some of these results are doubtful; see the notes after them.", "structure": {"cell": {"a": 6.794, "b": 7.207, "c": 11.917, "beta": 123.25}, "sites": [["Na", "4e", 0.2979, 0.0951, 0.7599], ["Tc", "2a", 0, 0, 0], ["Br", "4e", 0.1189, 0.025, 0.2406], ["Br", "4e", 0.2303, 0.7023, 0.0547], ["Br", "4e", 0.3586, 0.1865, 0.057]], "relaxed_in": "r²SCAN+rVV10", "starting_structure": "a calculated one from the Alexandria database"}, "values": {"magnetic_order": "antiferromagnetic", "kind_of_order_is_decided_in_this_method": true, "net_moment_μB_per_formula_unit": 0.0, "site_moments_μB": {"Tc": [2.2, -2.2], "Br2": [0.03, -0.03]}, "list_of_orders": [{"order": "the ground state's order (spins opposed in none of the Tc–Tc pairs at 6.79 Å, all at 6.96 Å and none at 7.21 Å)", "energy_meV_per_magnetic_atom": -8.9}, {"order": "spins opposed in all of the Tc–Tc pairs at 6.79 Å, half at 6.96 Å and all at 7.21 Å", "energy_meV_per_magnetic_atom": -8.9}, {"order": "spins opposed in all of the Tc–Tc pairs at 6.79 Å, all at 6.96 Å and none at 7.21 Å", "energy_meV_per_magnetic_atom": -7.2}, {"order": "spins opposed in all of the Tc–Tc pairs at 6.79 Å, half at 6.96 Å and none at 7.21 Å", "energy_meV_per_magnetic_atom": -7.2}, {"order": "parallel spins", "energy_meV_per_magnetic_atom": 0}]}, "ground_state": {"method": "r²SCAN+rVV10", "program": "dft", "energy_above_hull_meV_per_atom": 0}, "notes_on_the_results": {"notes": ["By their coarse meshes of k-points, the list's energies can be several meV off.", "Spins are parallel out to 6.79 Å, and opposed in all of the Tc–Tc pairs at 6.96 Å and in all at 7.09 Å. The spins form alternating (001) layers, 5.0 Å apart. With its spins parallel, the net moment is 3.00 μB per formula unit, which counts the spin outside the spheres too.", "This is the lowest state found from nine collinear starts. The list's distances and energies, per Tc, are from rougher runs with fewer k-points, on the structure relaxed from parallel spins. With the full k-points, and relaxed only where that promised a gain, this state lies 9.0 meV per Tc below parallel spins. Relaxing this order promised next to no gain, so its structure is the one to which the parallel start relaxed. The list leaves out further states, from −6.8 up."]}}